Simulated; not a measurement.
{"formula": "AuTaF6", "space_group": "R-3", "property": "refractive index and optical absorption", "method": {"name": "r²SCAN by independent particles, moved to HSE06's gap, without excitons, local fields, phonons or spin–orbit coupling", "program": "dft", "known_error": "In our tests on 54 crystals with direct gaps over 1.2 eV, it missed the refractive index measured below the gap by 3% on average, while Abbe numbers were about a quarter too high, and absorption near the edge was often only half the measured."}, "notes": ["If p, d or f levels of Au form a band edge, spin–orbit coupling mixes them, which can brighten a weak or forbidden transition, though not one that parity forbids.", "The onsets share the error of HSE06's gap. We have no test on such crystals, and in our tests on other compounds of early transition metals HSE06 was usually wider than the measured gap, mostly an edge of absorption, by 0.4 to 1.0 eV.", "The remaining notes are on the crystal's structure and ground state.", "In our tests on compounds of Rh, Ir, Pd, Pt or Au with oxygen or a halogen, the gap in r²SCAN was typically 30 to 50% narrower than HSE06's, which may itself be too wide.", "With spin–orbit coupling a gap in r²SCAN is usually too narrow, so it needn't be nearer the real one than the gap without."], "caution": "Some of these results are doubtful; see the notes after them.", "values": {"refractive_index_at_long_wavelengths": 1.61, "electronic_permittivity": 2.58, "refractive_index_at_589_nm": 1.63, "refractive_index_at_589_nm_by_polarisation": {"across c": 1.61, "along c": 1.66}, "birefringence_at_long_wavelengths": 0.04, "birefringence_at_589_nm": 0.048, "abbe_number": 34, "onset_of_direct_absorption_at_1_per_μm_eV": 4.07, "onset_above_band_gap_eV": 0.38, "onset_of_direct_absorption_at_10_per_μm_eV": 4.38, "direct_absorption_at_589_nm_per_μm": 0, "efficiency_of_an_ideal_solar_cell_0.5_μm_thick_by_direct_absorption_percent": 0.0}, "structure": {"cell": {"a": 5.107, "c": 17.335}, "sites": [["Au", "3a", 0, 0, 0], ["Ta", "3b", 0, 0, 0.5], ["F", "18f", 0.0084, 0.3076, 0.5644]], "relaxed_in": "r²SCAN", "starting_structure": "a calculated one from the Alexandria database"}, "ground_state": {"method": "r²SCAN", "program": "dft", "energy_above_hull_meV_per_atom": 104, "magnetic_order": "none"}, "notes_on_the_results": {"notes": ["Every transition is moved up by 1.51 eV, which makes the least direct gap 3.96 eV, as in HSE06. The band gap in HSE06 is 3.69 eV, and without phonons nothing is absorbed between the two.", "The transition across r²SCAN's least direct gap, at Γ, is forbidden or nearly so: its Kane energy 2|p|²/m is under 0.01 eV. No transition at that point up to 3.0 eV higher has a mean Kane energy of 1 eV.", "The polarisations' onsets lie close together: their spread, from where one reaches 1 per μm to where all do, is 0.04 eV.", "Up to 11 eV, the mean ε₂, smoothed by 0.1 eV, has peaks of 0.80 at 4.5 eV, 2.0 at 5.4 eV, 0.95 at 6.0 eV and 6.2 at 9.3 eV.", "Spin–orbit coupling, which is left out, narrows the least direct gap by 0.47 eV, and may move the onsets by as much.", "The remaining notes are on the crystal's structure and ground state.", "Another structure of this formula, one built by analogy with a form of AgTaF₆, in space group P4_2/mcm, lies 6 meV per atom below the crystal."]}, "run_times": {"this_property": ["HSE06 single point with band energies (8 atoms, 81 k-points, bands at 4 k-points): 16 s on 16 vCPUs (AMD EPYC).", "r²SCAN single point with independent-particle optics (8 atoms, 196 k-points, 70 bands, k·p interpolation between the k-points): 30 s on 4 vCPUs (AMD EPYC).", "r²SCAN single point with independent-particle optics (8 atoms, 196 k-points, 1 k-point for the optics, 18 empty bands): 8 s on 4 vCPUs (AMD EPYC).", "Together these used 6.8 vCPU-minutes."]}}